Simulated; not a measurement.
{"formula": "La3Au2In4", "space_group": "C2/m", "property": "Bader charges", "method": {"name": "r²SCAN, with Bader's analysis of the density", "program": "our DFT code", "known_error": "In our tests on over 100 crystals, our DFT code's and VASP's mean charges of an element differed by 0.01 e in the median, and by about 0.3 e at most, in perchlorates, where our DFT code's match a calculation with all the electrons."}, "notes": ["A Bader charge is not an oxidation state: in a salt it's usually smaller, and in an alloy it also counts how the atoms share the space.", "Our own script averages the atoms' charges, and gives any maximum of the density on a bond between two like atoms of a non-metal or metalloid to those atoms.", "Electrons between the atoms, as in an electride, count as an atom's unless the density has a maximum there.", "The values leave out spin–orbit coupling."], "structure": {"cell": {"a": 11.684, "b": 4.838, "c": 9.288, "beta": 112.91}, "sites": [["La", "2a", 0, 0, 0], ["La", "4i", 0.3218, 0, 0.3556], ["Au", "4i", 0.3981, 0, 0.7281], ["In", "4i", 0.0214, 0, 0.3562], ["In", "4i", 0.258, 0, 0.9161]], "relaxed_in": "r²SCAN", "starting_structure": "a calculated one from the Alexandria database"}, "values": {"mean_charges_e": {"La": 1.47, "Au": -1.35, "In": -0.43}, "mean_basin_volumes_Å3": {"La": 24.0, "Au": 30.7, "In": 27.1}}, "ground_state": {"method": "r²SCAN", "program": "our DFT code", "energy_above_hull_meV_per_atom": 9, "magnetic_order": "none"}, "run_times": {"this_property": ["Our DFT code, r²SCAN single point with Bader charges (9 atoms, 400 k-points): 19 s on 16 vCPUs (AMD EPYC)."]}}